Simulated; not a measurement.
{"formula": "FeTi3(PO4)6", "space_group": "R3", "property": "relaxed structure and formation energy", "method": {"name": "r²SCAN+U (U = 2.5 eV on Fe and 1.4 eV on Ti)", "program": "dft", "known_error": "On oxides and halides with a U in our tests, it missed measured formation enthalpies by 0.03 eV per atom and volumes by 1% on average. Its competing phases and elements may have used any of our builds. Put on one zero, their energies agreed within 0.13 meV per atom in nine of ten, but about one magnetic run in fifty ended in another state."}, "notes": ["A learned potential took the relaxation's first steps, and DFT finished it. No distortion of lower symmetry was looked for, except any that an order of spins or orbitals brings, so the crystal may be unstable against one.", "The hull is built from a list of measured and predicted phases of these elements, in the same method. Most of those were relaxed by a learned potential and then loosely by DFT, which in a few left the potential's cell as it was.", "The energies of the metals with a U, and of O₂, F₂ and Cl₂, each have a shift that is fitted to measured formation enthalpies.", "A label such as Ti1 counts that element's sites, in the structure's order.", "The formation energy is relative to Fe's fitted energy, Ti's fitted energy, black P (measured enthalpies usually start from red P or else from white P, which lies higher) and O₂'s fitted energy.", "In our tests on oxides, the gap in r²SCAN with a U missed measured ones by 0.5 eV on average, and was about as often too wide as too narrow.", "r²SCAN+U can choose the wrong magnetic order, or give one to a crystal that really has none."], "caution": "Some of these results are doubtful; see the notes after them.", "values": {"formation_energy_eV_per_atom": -2.475, "energy_above_hull_meV_per_atom": 90, "band_gap_eV": 0.09, "gap_is_direct": false, "least_direct_gap_eV": 0.12, "density_g_per_cm3": 2.77, "volume_Å3_per_atom": 13.58, "magnetic_order": "ferromagnetic", "kind_of_order_is_decided_in_this_method": true, "net_moment_μB_per_formula_unit": 8.0, "dimensions_of_bonding": 3, "is_polar": true, "nearest_neighbours_Å": {"P–O": 1.52, "Ti–O": 1.92, "Fe–O": 1.98}, "neighbours": {"Fe": "6 O at 1.98 Å [FeO₆ octahedron, angles 84 to 93°]", "Ti1, Ti2 and Ti3": "6 O at 1.92 to 1.96 Å [TiO₆ octahedron]", "P1 and P2": "4 O at 1.52 to 1.54 Å", "O1, O2, O3, O5, O6 and O7": "1 P at 1.52 to 1.54 Å and 1 Ti at 1.92 to 1.96 Å (P–O–Ti 147 to 160°)", "O4 and O8": "1 P at 1.53 Å and 1 Fe at 1.98 Å (P–O–Fe 147 to 151°)"}, "lowest_mixture_of_other_formulas": [{"formula": "TiP2O7", "space_group": "P2_1/c", "share_of_atoms": 0.588, "formation_energy_eV_per_atom": -2.761, "structure_is_by_analogy": true}, {"formula": "Ti2O(PO4)2", "space_group": "C2/m", "share_of_atoms": 0.191, "formation_energy_eV_per_atom": -2.893, "structure_is_by_analogy": true}, {"formula": "FePO4", "space_group": "P-1", "share_of_atoms": 0.176, "formation_energy_eV_per_atom": -2.197, "structure_is_from": "the Materials Project"}, {"formula": "O2", "share_of_atoms": 0.044}], "energy_above_that_mixture_meV_per_atom": 90}, "structure": {"cell": {"a": 8.565, "c": 21.805}, "sites": [["Fe", "3a", 0, 0, -0.0004], ["Ti", "3a", 0, 0, 0.2181], ["Ti", "3a", 0, 0, 0.4967], ["Ti", "3a", 0, 0, 0.7158], ["P", "9b", 0.0002, 0.2849, 0.1079], ["P", "9b", -0.0028, 0.7164, 0.607], ["O", "9b", 0.0023, 0.8165, 0.2682], ["O", "9b", 0.0029, 0.8181, 0.5492], ["O", "9b", 0.0598, 0.2103, 0.7641], ["O", "9b", 0.0429, 0.2079, 0.0512], ["O", "9b", 0.1756, 0.7115, 0.3299], ["O", "9b", 0.1464, 0.4819, 0.1143], ["O", "9b", 0.1552, 0.4766, 0.8318], ["O", "9b", 0.1825, 0.7351, 0.6168]], "relaxed_in": "r²SCAN+U (U = 2.5 eV on Fe and 1.4 eV on Ti)", "before_relaxation": {"source": "a calculated one from the Materials Project", "space_group": "R3", "cell": {"a": 8.674, "c": 22.044}, "sites": [["Fe", "3a", 0, 0, 0], ["Ti", "3a", 0, 0, 0.2162], ["Ti", "3a", 0, 0, 0.4975], ["Ti", "3a", 0, 0, 0.7175], ["P", "9b", 0.0018, 0.2818, 0.1066], ["P", "9b", 0.0044, 0.7188, 0.607], ["O", "9b", 0.0262, 0.8277, 0.2653], ["O", "9b", 0.0266, 0.8336, 0.5507], ["O", "9b", 0.032, 0.2004, 0.7648], ["O", "9b", 0.0414, 0.2069, 0.0501], ["O", "9b", 0.1628, 0.6902, 0.3303], ["O", "9b", 0.1641, 0.47, 0.1169], ["O", "9b", 0.166, 0.4729, 0.8301], ["O", "9b", 0.1721, 0.704, 0.6119]]}}, "notes_on_the_results": {"notes": ["Through its 6 O, Fe shares corners with 6 P. Through its 6 O, each Ti shares corners with 6 P. Through its 4 O, each P shares corners with 1 Fe and 3 Ti.", "The FePO₄ in the mixture lies 17 meV per atom below a measured form, which is in space group P3_121 (COD 1518115).", "No other structure of this formula was found to lie lower.", "The Fe ions lie on a symmetry axis and, by a rough count from the net moment, may have their d level partly filled. Uniform strains that split it led to no clearly lower state, but no run started from a Jahn–Teller distortion that alternates from ion to ion. So r²SCAN+U could have missed a gap that needs such a distortion, or an order of the orbitals or charges.", "Occupations of the d shells' natural orbitals, out of 1 for each spin, with U = 2.5 eV on Fe and 1.4 eV on Ti: Fe, majority 0.99 × 5 and minority 0.20 × 2, 0.10 × 3; Ti1, 0.26 × 2, 0.17 × 3 in both spins; Ti2, 0.27 × 2, 0.17 × 3 in both spins; Ti3, majority 0.27 × 2, 0.18 × 3 and minority 0.26 × 2, 0.16, 0.15 × 2.", "The electrons with a U may settle in several states, and this is the lowest that a search found in this cell.", "The band gap is indirect, from the zone-boundary point k = (0, 0, 1.5) to a point near k = (0.11, 0.18, 0.08). Both edges of the gap belong to the minority spin. The least direct gap within one spin lies at a point near k = (0.11, 0.18, 0.08). Here k is in the reciprocal axes of the conventional cell."]}, "run_times": {"relaxation_and_ground_state": ["The learned potential PET-OMat, first guess at the structure, which DFT may not use (34 atoms): 19 s on 4 vCPUs (AMD EPYC).", "r²SCAN+U single point, 13 runs: from 11 s (34 atoms, 4×4×4 k-mesh, light settings) to 2.5 min (136 atoms, 16 k-points, spin-polarised, light settings) on 16 vCPUs (AMD EPYC), summing to 9.0 min.", "r²SCAN+U single point, 2 runs (34 atoms, 16 k-points, spin-polarised, light settings): 21 to 23 s each on 4 vCPUs (AMD EPYC).", "r²SCAN+U search for the lowest filling of the orbitals, 2 runs (34 atoms, 9 k-points, spin-polarised, light settings): 34 to 41 s each on 4 vCPUs (AMD EPYC).", "r²SCAN+U relaxation, 3 runs (34 atoms, spin-polarised): from 70 s (108 k-points, 2 steps) to 2.2 min (48 k-points, 10 steps) on 16 vCPUs (AMD EPYC), summing to 5.4 min.", "r²SCAN+U single point with band energies, 3 runs (34 atoms, 6×6×6 k-mesh, spin-polarised): from 68 s (bands at 15 k-points) to 1.8 min (bands at 92 k-points) on 16 vCPUs (AMD EPYC), summing to 4.7 min.", "Together these used 5.2 vCPU-hours."]}}